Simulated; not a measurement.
{"material": "amorphous Ta₆₀Nb₄₀ oxide", "nominal_atomic_percent": {"Nb": 11.43, "O": 71.43, "Ta": 17.14}, "how_its_cells_were_made": "The learned potential PET-MAD-S 1.6 cooled 6 melts of about 98 atoms (starting temperature 4100 to 4300 K) at 89 to 95 K/ps, with its pressure corrected to DFT's, to 45% of their starting temperature, and then to 300 K in a few ps. VASP, in r²SCAN+rVV10 without spin, then relaxed each glass's atoms and volume at 0 K. Springs kept the hot anions from pairing. So fast a quench leaves more disorder than a real glass has, and the composition may really crystallise or unmix.", "cell": "Number 2 of 6. One cell's values scatter about the glass's.", "atoms_in_the_cell": {"Nb": 11, "O": 70, "Ta": 17}, "structure": {"method": "A learned potential's quench, last relaxed in r²SCAN+rVV10 by our DFT code.", "cubic_cell_side_angstrom": 11.429, "positions_angstrom": {"Nb": [[7.23, 7.36, 5.29], [7.81, 5.98, 9.77], [1.12, 7.48, 7.46], [2.04, 11.06, 1.39], [3.81, 8.62, 9.3], [8.06, 9.0, 11.03], [0.9, 2.49, 10.31], [6.65, 2.92, 0.15], [3.16, 5.28, 9.39], [10.05, 10.58, 1.7], [5.98, 10.33, 6.69]], "O": [[3.23, 5.6, 11.28], [10.92, 6.41, 3.59], [8.2, 8.63, 4.39], [1.13, 7.22, 5.63], [1.19, 11.05, 6.68], [9.81, 8.22, 0.84], [1.61, 0.64, 2.88], [0.28, 7.01, 9.31], [2.48, 6.1, 7.85], [3.09, 3.14, 2.86], [1.52, 4.28, 4.79], [2.94, 1.57, 4.98], [10.2, 4.72, 1.39], [1.32, 4.5, 9.64], [5.98, 8.27, 6.18], [9.85, 8.8, 9.92], [8.76, 7.55, 6.72], [7.19, 4.71, 10.92], [8.33, 6.46, 2.19], [5.9, 3.24, 7.11], [1.6, 0.73, 0.01], [7.18, 9.04, 1.57], [2.5, 9.01, 1.89], [0.51, 7.0, 0.91], [8.96, 4.99, 8.24], [6.61, 5.5, 8.39], [4.1, 3.74, 9.08], [6.53, 2.49, 9.73], [0.78, 1.08, 8.99], [4.4, 6.88, 9.43], [11.38, 5.67, 7.17], [11.08, 8.85, 7.47], [3.92, 11.34, 1.34], [4.09, 10.52, 6.04], [5.09, 9.48, 8.32], [10.54, 0.89, 1.84], [8.58, 2.8, 6.64], [2.15, 7.94, 10.78], [2.66, 5.77, 2.22], [8.97, 10.59, 0.14], [9.69, 5.86, 10.38], [10.16, 9.89, 3.43], [9.16, 2.66, 3.48], [2.41, 8.78, 7.98], [0.34, 3.11, 2.61], [6.62, 10.11, 10.62], [10.83, 3.26, 9.09], [8.32, 2.77, 0.92], [9.84, 10.88, 8.28], [5.93, 0.6, 7.54], [7.77, 9.98, 7.25], [4.0, 9.65, 10.84], [6.63, 10.76, 4.97], [0.78, 9.83, 9.81], [0.19, 1.99, 5.18], [3.37, 1.51, 7.75], [7.24, 7.16, 11.34], [8.22, 11.27, 2.59], [5.16, 3.8, 1.03], [6.19, 7.03, 3.67], [10.22, 4.32, 5.27], [10.97, 2.53, 0.02], [9.28, 0.49, 5.27], [4.51, 0.87, 9.97], [7.8, 8.01, 9.18], [0.32, 9.91, 0.88], [2.33, 3.14, 0.12], [7.37, 5.38, 5.59], [6.22, 1.14, 0.66], [4.74, 7.34, 1.23]], "Ta": [[2.86, 0.4, 6.37], [10.19, 6.49, 1.87], [5.14, 2.09, 8.44], [10.06, 2.81, 1.76], [5.13, 11.21, 11.29], [3.31, 4.18, 1.3], [6.59, 7.35, 1.84], [9.77, 2.36, 5.22], [0.21, 5.49, 5.15], [7.46, 4.32, 7.07], [10.83, 5.11, 8.98], [9.12, 8.89, 7.96], [1.61, 2.44, 3.83], [0.21, 10.82, 8.35], [8.44, 10.58, 4.23], [2.81, 7.37, 1.11], [0.1, 8.34, 10.92]]}}, "density": {"method": "The volume that VASP's r²SCAN+rVV10 gave after the learned potential's quench.", "known_error": "It was 4% from the measured density (root mean square) in 45 oxide glasses and dense films.", "g_per_cm3": 5.8}, "thermal_conductivity": {"method": "Calculated by the harmonic theory of Allen and Feldman, in r²SCAN+rVV10 without spin, by our plane-wave PAW DFT code. That relaxed the cell's atoms again at its volume, to 0.003 eV/Å, and found its force constants by perturbation theory, at 500 eV and Γ. They were interpolated to 4×4×4 wavevectors, with the long-ranged forces of the Born charges. A mode's diffusivity sums its couplings to the others by the heat flux, and we gave that sum's delta function a Gaussian's standard deviation of 1.1 meV, which is four spacings of the lower half of the modes. The modes have Bose–Einstein statistics, and the structure is frozen at every temperature. Anharmonicity, the long free paths of sound waves, any electrons' heat and a film's interfaces are left out.", "known_error": "It usually reads low, and it failed its check on films. For about 55 bulk oxide glasses at room temperature, it gave a median 0.8 of the measured value, and 0.65 to 1.1 for eight in ten. About a quarter of those were measured as diffusivities, which we multiplied by our own heat capacities. For 19 oxide and nitride films the median was 0.8 too, but that range was 0.5 to 1.6, and it predicted the changes between one laboratory's films no better than assuming none. In–Zn and In–Ga–Zn oxides read 0.45 to 0.75, and no oxide of Hf or Zr could be checked. Other temperatures are nearly unchecked, and the cold values can be much lower still, as Si₃N₄'s was at 100 K.", "at_300_k_w_per_m_k": 0.635, "along_x_y_and_z_at_300_k_w_per_m_k": [0.636, 0.69, 0.578], "by_temperature_w_per_m_k": {"100 K": 0.346, "150 K": 0.46, "200 K": 0.538, "250 K": 0.594, "300 K": 0.635, "400 K": 0.688, "500 K": 0.719, "600 K": 0.738}}, "dielectric_response": {"method": "Perturbation theory in r²SCAN+rVV10 by our DFT code, on a shifted 2×2×2 mesh, with the ions' part from the harmonic modes at Γ. One soft mode can dominate that part in a cell.", "known_error": "These weren't themselves checked against measurements. In 356 oxide cells both constants were a median 2% above those of a method in VASP, whose static constant erred by about 25% against measured oxides. That one was 1.6 to 1.8 times too high for five of nine films with much La or Zr, and only 0.4 to 0.6 of the four highest measured constants, those of Nb₂O₅, SrTa₂O₆, LaLuO₃ and a bismuth borate.", "electronic_dielectric_constant": 4.15, "static_dielectric_constant": 21.4, "mean_born_charges_e": {"Nb": 6.13, "O": -2.47, "Ta": 6.22}}, "run_times": ["r²SCAN+rVV10 relaxation, perturbation theory with a field and Allen–Feldman sums in our DFT code (98 atoms): 680 s on 16 vCPUs (AMD EPYC)."]}